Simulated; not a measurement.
{"formula": "MnPaO5", "space_group": "C2/c", "property": "Bader charges", "method": {"name": "r²SCAN, with Bader's analysis of the density", "program": "our DFT code", "known_error": "In our tests on over 100 crystals, our DFT code's and VASP's mean charges of an element differed by 0.01 e in the median, and by about 0.3 e at most, in perchlorates, where our DFT code's match a calculation with all the electrons."}, "notes": ["Sites are numbered by element in the order of the structure's list, and are given only where an element's atoms differ by 0.05 e or more.", "A Bader charge is not an oxidation state: in a salt it's usually smaller, and in an alloy it also counts how the atoms share the space.", "Our own script averages the atoms' charges, and gives any maximum of the density on a bond between two like atoms of a non-metal or metalloid to those atoms.", "Electrons between the atoms, as in an electride, count as an atom's unless the density has a maximum there.", "The values leave out spin–orbit coupling.", "The remaining notes are on the crystal's structure and ground state.", "Few compounds of Pa have been made, so a missing competing phase is likelier than usual.", "Without a U, r²SCAN can turn an insulating oxide or halide with moments into a metal.", "r²SCAN can give a metal moments that are too large, or that the real one lacks, and can choose the wrong order."], "caution": "The crystal's structure or ground state is in some doubt; see the notes after the results.", "values": {"mean_charges_e": {"Mn": 2.08, "Pa": 3.03, "O": -1.02}, "charges_of_unlike_sites_e": {"O1": -0.94, "O2": -1.08, "O3": -1.0}, "mean_basin_volumes_Å3": {"Mn": 6.5, "Pa": 15.2, "O": 13.5}}, "structure": {"cell": {"a": 8.557, "b": 6.289, "c": 7.311, "beta": 115.12}, "sites": [["Mn", "4a", 0, 0, 0], ["Pa", "4e", 0, 0.4534, 0.25], ["O", "4e", 0, 0.0695, 0.25], ["O", "8f", 0.0161, 0.2914, 0.9711], ["O", "8f", 0.2382, 0.0298, 0.6226]], "relaxed_in": "r²SCAN", "starting_structure": "a calculated one from the Alexandria database"}, "ground_state": {"method": "r²SCAN", "program": "our DFT code", "energy_above_hull_meV_per_atom": 202, "magnetic_order": "ferromagnetic", "kind_of_order_is_decided_in_this_method": false}, "notes_on_the_results": {"notes": ["The remaining notes are on the crystal's structure and ground state.", "The magnetic order is undecided, since the lowest states are too close to rank with confidence."]}, "run_times": {"this_property": ["Our DFT code, r²SCAN single point with Bader charges (14 atoms, 576 k-points, spin-polarised): 1.9 min on 16 vCPUs (Intel Xeon)."]}}